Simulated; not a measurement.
{"material": "amorphous Zr₀.₆Dy₀.₄O₁.₅₄N₀.₁₇ on Ge", "family": "amorphous insulators on silicon, germanium and other cubic channels", "design": {"channel": "Ge", "host": "Zr", "guest": "Dy", "share": 0.4, "nitrogen": 0.1}, "what": "one periodic stack of amorphous Zr₀.₆Dy₀.₄O₁.₅₄N₀.₁₇ and Ge(001), with two interfaces", "formula": "Dy18Zr27Ge88N10O82", "method": "A stack is periodic, with two abrupt interfaces on Ge(001), and has no native oxide, interlayer, hydrogen or fixed charge. The insulator has just enough extra anions to take the electrons of the faces' cut bonds. The insulator was melted and quenched between the faces by the learned potential PET-MAD, with every mass set to 25 u, under restraints that keep the channel whole, its back bonds free of anions, the anions apart and the film unpolarised. Then r²SCAN relaxed it for up to about eight steps at one k-point, with the channel's inner planes held, and lined up the two sides by the potentials at their atoms. The insulator's edges are medians over 6 cells of the glass alone, which PET-MAD quenched and r²SCAN relaxed. They are from PBE0 with 1/ε∞ of exact exchange, in one snapshot of PET-MAD's zero-point and 300 K vibrations. The channel's edges are HSE06's at r²SCAN's lattice, with the valence edge raised as spin–orbit coupling raises r²SCAN's. The code is our DFT code, but for the channel's lattice and spin–orbit shift and the glass's ε∞, which are VASP's.", "check_against_measurements": {"summary": "This method failed its check, against internal photoemission from one group on 12 channels and photoemission from seven groups on silicon. Between channels, a change in the insulator's conduction edge over the channel's valence edge was 0.68 eV off (root mean square), where 0.5 was allowed and predicting no change gives 0.70. A change of insulator was 0.69 eV off for electrons, against 0.64, and 0.87 for holes, against 0.92. Without silica, both were about twice as far off as predicting no change. Against internal photoemission, the conduction edges of insulators other than silica lay 0.5 eV too low on silicon, on average, and 0.5 eV too high on germanium. Barriers for holes were 0.7 eV too high on average, and Al₂O₃'s and HfO₂'s on silicon 0.9 to 2.3 eV too high. Nine of the alloy channels weren't compared, SiGe among them. The channel's gap, which the barrier for electrons subtracts, is unchecked, as are the density, the permittivity and the bonds.", "properties": {}}, "known_limit": "Where our DFT code holds a lanthanide's 4f shell in the core, it uses pslibrary's PAW files with an added f projector. That projector was set by agreement with VASP, so a repeat in VASP isn't wholly independent.", "caveats": ["The potential feels no long-range field, and it sets where the ions near the interface end up, and so the interface's dipole. Melting eight pairs again in r²SCAN moved their mean barriers by up to 0.7 eV, and the standard errors leave that out.", "A stack has a gap if r²SCAN gives it over 0.3 eV at its one k-point. The others are averaged in, and the mean is unsound if they are the majority.", "The learned potential treated Dy as Y. DFT has Dy with its 4f shell in the core, so the edges leave out any 4f levels.", "By our own rule, a cell is partly crystallised if its cations' strongest Bragg peak is over half a perfect crystal's. Glassy ones have 0.15 to 0.4 of it, and some lie between.", "The hybrid's gaps of these glasses can miss those of real films by about 2 eV either way. Silica's is 9.9 eV against a measured 8.9 (Afanas'ev and Stesmans, 2000)."], "this_stack": {"electron_barrier_ev": 1.859, "hole_barrier_ev": 2.218, "r2scan_gap_at_one_k_point_ev": 0.164}, "mean_of_all_stacks": {"electron_barrier_ev": 2.096, "hole_barrier_ev": 1.983, "percent_with_a_gap": 60.0}, "partly_crystallised": false, "strongest_bragg_peak_of_the_cations": 0.361, "mean_atom_of_the_channel_faces": {"bonds_to_insulator_anions": 1.938, "bonds_to_insulator_cations": 0.062, "bonds_along_the_face": 0.0, "share_with_under_four_bonds": 0.125}, "largest_force_left_ev_angstrom": 0.107, "quench_ps": 13.8, "structure_from_learned_potential": {"lattice_angstrom": [[11.361, 0.0, 0.0], [0.0, 11.361, 0.0], [0.0, 0.0, 31.318]], "sites_fractional": [["Ge", 0.9679, 0.9928, 0.4567], ["Ge", 0.2679, 0.2869, 0.4551], ["Ge", 0.0323, 0.5294, 0.4602], ["Ge", 0.2405, 0.7324, 0.4551], ["Ge", 0.5339, 0.0323, 0.4645], ["Ge", 0.7041, 0.2495, 0.4596], ["Ge", 0.4634, 0.4972, 0.452], ["Ge", 0.7789, 0.7744, 0.4561], ["Ge", 0.1195, 0.3819, 0.4091], ["Ge", 0.376, 0.1212, 0.4154], ["Ge", 0.1164, 0.8762, 0.413], ["Ge", 0.3704, 0.6361, 0.4041], ["Ge", 0.6104, 0.3815, 0.4082], ["Ge", 0.8572, 0.1364, 0.4128], ["Ge", 0.6322, 0.8901, 0.4116], ["Ge", 0.8823, 0.6287, 0.4116], ["Ge", 0.9953, 0.2491, 0.3659], ["Ge", 0.2482, 0.9996, 0.3671], ["Ge", 0.0021, 0.7507, 0.3637], ["Ge", 0.2476, 0.5003, 0.362], ["Ge", 0.4935, 0.2471, 0.3643], ["Ge", 0.753, 0.0053, 0.3631], ["Ge", 0.5078, 0.7595, 0.3645], ["Ge", 0.7503, 0.5011, 0.3659], ["Ge", 0.125, 0.125, 0.3174], ["Ge", 0.375, 0.375, 0.3174], ["Ge", 0.125, 0.625, 0.3174], ["Ge", 0.375, 0.875, 0.3174], ["Ge", 0.625, 0.125, 0.3174], ["Ge", 0.875, 0.375, 0.3174], ["Ge", 0.625, 0.625, 0.3174], ["Ge", 0.875, 0.875, 0.3174], ["Ge", 0.0, 0.0, 0.2721], ["Ge", 0.25, 0.25, 0.2721], ["Ge", 0.0, 0.5, 0.2721], ["Ge", 0.25, 0.75, 0.2721], ["Ge", 0.5, 0.0, 0.2721], ["Ge", 0.75, 0.25, 0.2721], ["Ge", 0.5, 0.5, 0.2721], ["Ge", 0.75, 0.75, 0.2721], ["Ge", 0.125, 0.375, 0.2267], ["Ge", 0.375, 0.125, 0.2267], ["Ge", 0.125, 0.875, 0.2267], ["Ge", 0.375, 0.625, 0.2267], ["Ge", 0.625, 0.375, 0.2267], ["Ge", 0.875, 0.125, 0.2267], ["Ge", 0.625, 0.875, 0.2267], ["Ge", 0.875, 0.625, 0.2267], ["Ge", 0.0, 0.25, 0.1814], ["Ge", 0.25, 0.0, 0.1814], ["Ge", 0.0, 0.75, 0.1814], ["Ge", 0.25, 0.5, 0.1814], ["Ge", 0.5, 0.25, 0.1814], ["Ge", 0.75, 0.0, 0.1814], ["Ge", 0.5, 0.75, 0.1814], ["Ge", 0.75, 0.5, 0.1814], ["Ge", 0.125, 0.125, 0.136], ["Ge", 0.375, 0.375, 0.136], ["Ge", 0.125, 0.625, 0.136], ["Ge", 0.375, 0.875, 0.136], ["Ge", 0.625, 0.125, 0.136], ["Ge", 0.875, 0.375, 0.136], ["Ge", 0.625, 0.625, 0.136], ["Ge", 0.875, 0.875, 0.136], ["Ge", 0.9999, 0.0054, 0.0909], ["Ge", 0.2475, 0.2529, 0.0898], ["Ge", 0.999, 0.5038, 0.0893], ["Ge", 0.2526, 0.7489, 0.0906], ["Ge", 0.5027, 0.0011, 0.09], ["Ge", 0.7496, 0.2521, 0.089], ["Ge", 0.5088, 0.496, 0.0882], ["Ge", 0.7471, 0.7505, 0.0883], ["Ge", 0.1182, 0.3747, 0.0435], ["Ge", 0.3825, 0.1338, 0.047], ["Ge", 0.1303, 0.8821, 0.0484], ["Ge", 0.3908, 0.6357, 0.0461], ["Ge", 0.6278, 0.3671, 0.0383], ["Ge", 0.8891, 0.1417, 0.045], ["Ge", 0.6249, 0.8794, 0.042], ["Ge", 0.8736, 0.6262, 0.0426], ["Ge", 0.9948, 0.2681, 0.9894], ["Ge", 0.2741, 0.9896, 0.004], ["Ge", 0.9895, 0.7778, 0.0034], ["Ge", 0.2729, 0.4937, 0.0065], ["Ge", 0.4812, 0.2522, 0.9874], ["Ge", 0.7691, 0.0043, 0.003], ["Ge", 0.48, 0.7798, 0.9926], ["Ge", 0.7749, 0.4828, 0.993], ["O", 0.7816, 0.7871, 0.8933], ["Dy", 0.2064, 0.3639, 0.7474], ["N", 0.5933, 0.1666, 0.49], ["O", 0.3179, 0.5537, 0.6483], ["O", 0.2088, 0.1567, 0.7469], ["O", 0.7166, 0.2494, 0.6423], ["Dy", 0.1291, 0.795, 0.5742], ["Zr", 0.6752, 0.9549, 0.7284], ["O", 0.3069, 0.7199, 0.8029], ["O", 0.8898, 0.3844, 0.9791], ["O", 0.3501, 0.1237, 0.5386], ["O", 0.6859, 0.5992, 0.663], ["O", 0.0355, 0.0752, 0.4975], ["O", 0.2051, 0.8465, 0.6335], ["Zr", 0.3677, 0.9876, 0.9164], ["O", 0.2646, 0.1013, 0.8708], ["Dy", 0.4621, 0.287, 0.5442], ["Zr", 0.6323, 0.1521, 0.9108], ["O", 0.0028, 0.1388, 0.8092], ["O", 0.2652, 0.8702, 0.8849], ["O", 0.5545, 0.415, 0.6831], ["Dy", 0.4197, 0.5592, 0.8157], ["Zr", 0.3902, 0.952, 0.5545], ["O", 0.5158, 0.6748, 0.757], ["N", 0.3659, 0.8801, 0.9739], ["O", 0.6052, 0.4557, 0.792], ["O", 0.8425, 0.5621, 0.7435], ["O", 0.3254, 0.5229, 0.7473], ["O", 0.9729, 0.7714, 0.702], ["O", 0.4636, 0.9584, 0.6151], ["O", 0.0482, 0.3107, 0.8804], ["O", 0.4837, 0.1185, 0.9534], ["O", 0.2183, 0.3301, 0.6725], ["N", 0.7416, 0.0595, 0.951], ["Dy", 0.8917, 0.9404, 0.9159], ["O", 0.0701, 0.9353, 0.7705], ["Dy", 0.4554, 0.5793, 0.6991], ["O", 0.1044, 0.4165, 0.5906], ["O", 0.0235, 0.0807, 0.8935], ["O", 0.5406, 0.3211, 0.9391], ["Zr", 0.8452, 0.8227, 0.547], ["O", 0.0194, 0.6084, 0.6324], ["Zr", 0.6838, 0.4279, 0.6327], ["O", 0.1458, 0.152, 0.5974], ["Zr", 0.8662, 0.6237, 0.6766], ["O", 0.3162, 0.0619, 0.6764], ["O", 0.6011, 0.3865, 0.5768], ["O", 0.5681, 0.6373, 0.5777], ["Zr", 0.9687, 0.5331, 0.575], ["O", 0.587, 0.9212, 0.7839], ["O", 0.5743, 0.7252, 0.8425], ["O", 0.4301, 0.2205, 0.6141], ["O", 0.3472, 0.9908, 0.7889], ["N", 0.5387, 0.5019, 0.8805], ["Zr", 0.1556, 0.4938, 0.6488], ["O", 0.8076, 0.7934, 0.8092], ["O", 0.7597, 0.3606, 0.4926], ["Dy", 0.6923, 0.6491, 0.7826], ["Dy", 0.1717, 0.6638, 0.7526], ["Dy", 0.3838, 0.223, 0.8348], ["O", 0.5198, 0.5843, 0.4956], ["O", 0.4552, 0.7266, 0.6484], ["Dy", 0.6413, 0.7761, 0.6303], ["O", 0.0137, 0.2908, 0.733], ["O", 0.3889, 0.7691, 0.5581], ["Zr", 0.3515, 0.8696, 0.6641], ["Zr", 0.0394, 0.1031, 0.7472], ["O", 0.0135, 0.707, 0.7941], ["Zr", 0.1511, 0.4409, 0.8545], ["Dy", 0.9179, 0.9166, 0.6526], ["Zr", 0.3891, 0.615, 0.5916], ["O", 0.9706, 0.6947, 0.549], ["O", 0.1038, 0.5209, 0.7093], ["Dy", 0.6862, 0.5022, 0.5275], ["O", 0.2112, 0.616, 0.5692], ["Zr", 0.9222, 0.6968, 0.8516], ["O", 0.8398, 0.9992, 0.7476], ["Dy", 0.1384, 0.967, 0.8397], ["Zr", 0.3837, 0.0881, 0.7378], ["Zr", 0.3987, 0.4487, 0.919], ["Zr", 0.4198, 0.8262, 0.7714], ["Zr", 0.6729, 0.3969, 0.8525], ["O", 0.9812, 0.0856, 0.6842], ["N", 0.4982, 0.9189, 0.5037], ["O", 0.2723, 0.5603, 0.9544], ["O", 0.7735, 0.5724, 0.8499], ["Zr", 0.6464, 0.6481, 0.8997], ["N", 0.2304, 0.0761, 0.9577], ["O", 0.0576, 0.5897, 0.8741], ["O", 0.7082, 0.9632, 0.661], ["N", 0.8718, 0.8876, 0.4842], ["Zr", 0.5654, 0.754, 0.5244], ["O", 0.5713, 0.1267, 0.7131], ["Dy", 0.6629, 0.9032, 0.8467], ["O", 0.3716, 0.3796, 0.9848], ["O", 0.7424, 0.7893, 0.7266], ["Zr", 0.9029, 0.2008, 0.8586], ["O", 0.8313, 0.7542, 0.6315], ["O", 0.2947, 0.552, 0.8737], ["O", 0.3613, 0.4488, 0.5656], ["O", 0.9634, 0.9123, 0.5849], ["O", 0.7857, 0.3052, 0.7329], ["O", 0.8861, 0.893, 0.9869], ["O", 0.5259, 0.012, 0.8828], ["O", 0.0148, 0.8417, 0.8698], ["Zr", 0.9182, 0.8334, 0.7592], ["O", 0.0168, 0.4686, 0.5138], ["O", 0.8633, 0.4426, 0.6593], ["Dy", 0.1892, 0.7034, 0.909], ["O", 0.1898, 0.2812, 0.5081], ["Zr", 0.1654, 0.1162, 0.5364], ["O", 0.3004, 0.7809, 0.72], ["N", 0.7346, 0.6985, 0.5054], ["O", 0.7876, 0.0551, 0.8657], ["O", 0.4732, 0.9237, 0.7142], ["O", 0.2139, 0.9407, 0.5409], ["O", 0.5353, 0.7184, 0.9447], ["Zr", 0.2711, 0.1953, 0.6377], ["Dy", 0.8849, 0.2567, 0.677], ["Dy", 0.5783, 0.1108, 0.6436], ["O", 0.5638, 0.2508, 0.8512], ["O", 0.676, 0.851, 0.5669], ["O", 0.8382, 0.3393, 0.8186], ["O", 0.2889, 0.3807, 0.8156], ["O", 0.2848, 0.3231, 0.8981], ["O", 0.4256, 0.2411, 0.7652], ["N", 0.3667, 0.3948, 0.4818], ["N", 0.1728, 0.5999, 0.4769], ["Dy", 0.5974, 0.3148, 0.7396], ["O", 0.7627, 0.2798, 0.893], ["O", 0.0523, 0.751, 0.9539], ["Zr", 0.1584, 0.1866, 0.9153], ["Zr", 0.213, 0.4676, 0.5289], ["Zr", 0.9094, 0.4073, 0.7657], ["O", 0.7333, 0.5549, 0.9464], ["O", 0.8004, 0.5068, 0.5828], ["O", 0.0742, 0.4505, 0.7955]]}, "structure_after_r2scan": {"lattice_angstrom": [[11.361, 0.0, 0.0], [0.0, 11.361, 0.0], [0.0, 0.0, 31.318]], "sites_fractional": [["Ge", 0.9627, 0.9848, 0.4572], ["Ge", 0.2699, 0.2823, 0.454], ["Ge", 0.028, 0.5223, 0.4587], ["Ge", 0.2276, 0.7179, 0.4461], ["Ge", 0.533, 0.0214, 0.4639], ["Ge", 0.7032, 0.2411, 0.4597], ["Ge", 0.466, 0.4898, 0.4514], ["Ge", 0.779, 0.7664, 0.4573], ["Ge", 0.1202, 0.3766, 0.4084], ["Ge", 0.376, 0.1169, 0.4152], ["Ge", 0.1135, 0.8789, 0.4114], ["Ge", 0.3782, 0.6296, 0.4023], ["Ge", 0.6122, 0.3756, 0.4074], ["Ge", 0.8585, 0.1318, 0.4128], ["Ge", 0.6339, 0.8834, 0.4119], ["Ge", 0.8791, 0.6243, 0.411], ["Ge", 0.9943, 0.2466, 0.3652], ["Ge", 0.2491, 0.9994, 0.3661], ["Ge", 0.0005, 0.747, 0.3639], ["Ge", 0.2457, 0.4983, 0.3622], ["Ge", 0.4922, 0.244, 0.3644], ["Ge", 0.7518, 0.0027, 0.3635], ["Ge", 0.5092, 0.7599, 0.3636], ["Ge", 0.7486, 0.4981, 0.3651], ["Ge", 0.125, 0.125, 0.3174], ["Ge", 0.375, 0.375, 0.3174], ["Ge", 0.125, 0.625, 0.3174], ["Ge", 0.375, 0.875, 0.3174], ["Ge", 0.625, 0.125, 0.3174], ["Ge", 0.875, 0.375, 0.3174], ["Ge", 0.625, 0.625, 0.3174], ["Ge", 0.875, 0.875, 0.3174], ["Ge", 0.0, 0.0, 0.2721], ["Ge", 0.25, 0.25, 0.2721], ["Ge", 0.0, 0.5, 0.2721], ["Ge", 0.25, 0.75, 0.2721], ["Ge", 0.5, 0.0, 0.2721], ["Ge", 0.75, 0.25, 0.2721], ["Ge", 0.5, 0.5, 0.2721], ["Ge", 0.75, 0.75, 0.2721], ["Ge", 0.125, 0.375, 0.2267], ["Ge", 0.375, 0.125, 0.2267], ["Ge", 0.125, 0.875, 0.2267], ["Ge", 0.375, 0.625, 0.2267], ["Ge", 0.625, 0.375, 0.2267], ["Ge", 0.875, 0.125, 0.2267], ["Ge", 0.625, 0.875, 0.2267], ["Ge", 0.875, 0.625, 0.2267], ["Ge", 0.0, 0.25, 0.1814], ["Ge", 0.25, 0.0, 0.1814], ["Ge", 0.0, 0.75, 0.1814], ["Ge", 0.25, 0.5, 0.1814], ["Ge", 0.5, 0.25, 0.1814], ["Ge", 0.75, 0.0, 0.1814], ["Ge", 0.5, 0.75, 0.1814], ["Ge", 0.75, 0.5, 0.1814], ["Ge", 0.125, 0.125, 0.136], ["Ge", 0.375, 0.375, 0.136], ["Ge", 0.125, 0.625, 0.136], ["Ge", 0.375, 0.875, 0.136], ["Ge", 0.625, 0.125, 0.136], ["Ge", 0.875, 0.375, 0.136], ["Ge", 0.625, 0.625, 0.136], ["Ge", 0.875, 0.875, 0.136], ["Ge", 0.0005, 0.0027, 0.0916], ["Ge", 0.2491, 0.2505, 0.0903], ["Ge", 0.001, 0.5003, 0.0897], ["Ge", 0.2551, 0.7442, 0.0906], ["Ge", 0.5036, 0.9985, 0.0904], ["Ge", 0.7517, 0.2481, 0.0892], ["Ge", 0.5099, 0.4918, 0.0882], ["Ge", 0.7477, 0.7476, 0.0896], ["Ge", 0.1153, 0.3656, 0.0435], ["Ge", 0.3756, 0.1229, 0.0469], ["Ge", 0.1258, 0.8738, 0.0494], ["Ge", 0.3883, 0.6246, 0.0443], ["Ge", 0.6248, 0.3564, 0.0379], ["Ge", 0.8881, 0.1339, 0.0443], ["Ge", 0.6267, 0.8748, 0.0427], ["Ge", 0.869, 0.6185, 0.044], ["Ge", 0.9933, 0.2597, 0.9883], ["Ge", 0.2666, 0.9785, 0.005], ["Ge", 0.9858, 0.7661, 0.0059], ["Ge", 0.2727, 0.4764, 0.0055], ["Ge", 0.48, 0.2338, 0.9889], ["Ge", 0.7712, 0.9933, 0.0018], ["Ge", 0.4827, 0.772, 0.9949], ["Ge", 0.7735, 0.4713, 0.9951], ["O", 0.7765, 0.7722, 0.8919], ["Dy", 0.1976, 0.3413, 0.7466], ["N", 0.5927, 0.1555, 0.4886], ["O", 0.3127, 0.5379, 0.647], ["O", 0.199, 0.1343, 0.7415], ["O", 0.7039, 0.2336, 0.6416], ["Dy", 0.1256, 0.7868, 0.5729], ["Zr", 0.6717, 0.9369, 0.7284], ["O", 0.2908, 0.7318, 0.8044], ["O", 0.8876, 0.3756, 0.9782], ["O", 0.351, 0.1096, 0.5361], ["O", 0.6821, 0.5838, 0.6624], ["O", 0.0347, 0.068, 0.4962], ["O", 0.2045, 0.8288, 0.632], ["Zr", 0.3627, 0.9605, 0.9194], ["O", 0.2487, 0.0526, 0.8684], ["Dy", 0.4575, 0.2762, 0.5454], ["Zr", 0.6207, 0.1325, 0.911], ["O", 0.9622, 0.1641, 0.8002], ["O", 0.2801, 0.8231, 0.8901], ["O", 0.5466, 0.4033, 0.6859], ["Dy", 0.4279, 0.5638, 0.8216], ["Zr", 0.389, 0.9395, 0.5542], ["O", 0.5104, 0.6612, 0.7575], ["N", 0.3646, 0.8689, 0.9787], ["O", 0.5909, 0.4472, 0.7936], ["O", 0.8378, 0.5396, 0.7437], ["O", 0.3186, 0.5056, 0.7553], ["O", 0.9675, 0.7543, 0.7027], ["O", 0.4629, 0.9371, 0.6145], ["O", 0.0383, 0.2901, 0.8799], ["O", 0.4797, 0.098, 0.9547], ["O", 0.2176, 0.3137, 0.6705], ["N", 0.7359, 0.0409, 0.9492], ["Dy", 0.8839, 0.9275, 0.9137], ["O", 0.0601, 0.928, 0.7739], ["Dy", 0.4384, 0.5629, 0.7023], ["O", 0.1053, 0.4072, 0.5857], ["O", 0.9986, 0.0716, 0.893], ["O", 0.5361, 0.299, 0.9386], ["Zr", 0.8429, 0.8118, 0.549], ["O", 0.0107, 0.5836, 0.6325], ["Zr", 0.6758, 0.413, 0.6343], ["O", 0.1447, 0.1391, 0.5949], ["Zr", 0.859, 0.6046, 0.6773], ["O", 0.3171, 0.0418, 0.6734], ["O", 0.5939, 0.3765, 0.5771], ["O", 0.567, 0.6249, 0.5772], ["Zr", 0.9635, 0.521, 0.5739], ["O", 0.5823, 0.9047, 0.7833], ["O", 0.562, 0.7079, 0.8413], ["O", 0.4248, 0.2023, 0.6125], ["O", 0.3426, 0.9769, 0.7884], ["N", 0.5293, 0.4926, 0.8832], ["Zr", 0.1526, 0.4746, 0.6481], ["O", 0.8033, 0.776, 0.8088], ["O", 0.7554, 0.3518, 0.4931], ["Dy", 0.6901, 0.6295, 0.7828], ["Dy", 0.1662, 0.6377, 0.7547], ["Dy", 0.3692, 0.1809, 0.8341], ["O", 0.5201, 0.5774, 0.4945], ["O", 0.4525, 0.7067, 0.6482], ["Dy", 0.6379, 0.7613, 0.6309], ["O", 0.0082, 0.2802, 0.7277], ["O", 0.3901, 0.7572, 0.5567], ["Zr", 0.3492, 0.8493, 0.6638], ["Zr", 0.026, 0.0899, 0.7473], ["O", 0.0166, 0.6998, 0.7959], ["Zr", 0.137, 0.4123, 0.8505], ["Dy", 0.9114, 0.8993, 0.6548], ["Zr", 0.3882, 0.6038, 0.5916], ["O", 0.968, 0.6835, 0.5492], ["O", 0.1096, 0.5059, 0.7075], ["Dy", 0.6817, 0.4918, 0.5288], ["O", 0.2125, 0.6094, 0.5662], ["Zr", 0.9166, 0.6789, 0.853], ["O", 0.8362, 0.9809, 0.7455], ["Dy", 0.1771, 0.8882, 0.8344], ["Zr", 0.3743, 0.0738, 0.7362], ["Zr", 0.3913, 0.4137, 0.9176], ["Zr", 0.4195, 0.8124, 0.7688], ["Zr", 0.6594, 0.3811, 0.854], ["O", 0.9741, 0.0691, 0.6838], ["N", 0.4963, 0.9072, 0.5026], ["O", 0.2712, 0.5314, 0.9513], ["O", 0.763, 0.5611, 0.8512], ["Zr", 0.6423, 0.6337, 0.9025], ["N", 0.2222, 0.0507, 0.9552], ["O", 0.0448, 0.5649, 0.8735], ["O", 0.704, 0.9463, 0.661], ["N", 0.8712, 0.8786, 0.4852], ["Zr", 0.566, 0.7442, 0.5244], ["O", 0.5635, 0.1107, 0.7133], ["Dy", 0.6527, 0.8857, 0.8472], ["O", 0.3678, 0.3584, 0.9844], ["O", 0.7366, 0.7708, 0.7259], ["Zr", 0.8874, 0.1875, 0.8582], ["O", 0.8277, 0.7374, 0.6305], ["O", 0.2844, 0.5134, 0.8681], ["O", 0.3574, 0.4375, 0.5647], ["O", 0.9606, 0.8998, 0.5863], ["O", 0.7754, 0.2807, 0.7337], ["O", 0.8885, 0.8811, 0.9846], ["O", 0.5132, 0.9972, 0.8808], ["O", 0.0235, 0.813, 0.8743], ["Zr", 0.9161, 0.8177, 0.7604], ["O", 0.0139, 0.4614, 0.5115], ["O", 0.8509, 0.4237, 0.6606], ["Dy", 0.1755, 0.6688, 0.9116], ["O", 0.193, 0.2715, 0.5063], ["Zr", 0.167, 0.1058, 0.5343], ["O", 0.3018, 0.7501, 0.7183], ["N", 0.735, 0.6876, 0.5058], ["O", 0.7741, 0.0372, 0.863], ["O", 0.4672, 0.907, 0.7133], ["O", 0.2129, 0.9288, 0.5389], ["O", 0.5413, 0.7241, 0.945], ["Zr", 0.2665, 0.1767, 0.6371], ["Dy", 0.8719, 0.2371, 0.677], ["Dy", 0.5712, 0.0928, 0.6447], ["O", 0.5463, 0.2404, 0.8502], ["O", 0.6736, 0.8398, 0.5675], ["O", 0.8173, 0.3366, 0.8203], ["O", 0.24, 0.3078, 0.8139], ["O", 0.2874, 0.2808, 0.8959], ["O", 0.4143, 0.2244, 0.7643], ["N", 0.3669, 0.3901, 0.4799], ["N", 0.1673, 0.5967, 0.4744], ["Dy", 0.5868, 0.3009, 0.7424], ["O", 0.7485, 0.2619, 0.8929], ["O", 0.0566, 0.7134, 0.961], ["Zr", 0.1487, 0.1545, 0.9107], ["Zr", 0.2093, 0.4595, 0.5291], ["Zr", 0.901, 0.3803, 0.7667], ["O", 0.7264, 0.5419, 0.9482], ["O", 0.7978, 0.4878, 0.583], ["O", 0.0649, 0.4447, 0.7916]]}, "definitions": "The barrier for holes is the channel's valence edge less the insulator's, and that for electrons is the insulator's conduction edge less the channel's. By our own rule, the glass's valence edge passes over one filled level for every 20 anions, which in oxides usually puts it 0.2 to 0.7 eV under the highest, and with nitrogen can put it further. Its conduction edge passes over up to as many empty levels that are spread over fewer than ten atoms.", "run_times": ["r²SCAN and HSE06 on the channel's crystal in our DFT code (8 atoms): 44 s on 16 vCPUs (Intel Xeon).", "melt, quench and vibrations of the glass with PET-MAD, 6 runs (95 atoms): 856 to 985 s each on 4 vCPUs (Intel Xeon).", "r²SCAN relaxation of the glass in our DFT code, 6 runs (95 atoms): 174 to 399 s each on 16 vCPUs (AMD EPYC, Intel Xeon).", "levels of the glass in our DFT code, once with HSE06 and twice with dielectric-dependent PBE0, 6 runs (95 atoms): 285 to 389 s each on 16 vCPUs (AMD EPYC, Intel Xeon).", "melt and quench of the insulator on the channel with PET-MAD, 10 runs (225 atoms): 520 to 1,247 s each on 16 vCPUs (AMD EPYC, Intel Xeon).", "r²SCAN relaxation of the stack in our DFT code, 10 runs (225 atoms): 283 to 446 s each on 16 vCPUs (AMD EPYC)."]}